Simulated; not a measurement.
{"material": "amorphous Hf₀.₉Y₀.₁O₁.₉₅ on Ge", "family": "amorphous insulators on silicon, germanium and other cubic channels", "design": {"channel": "Ge", "host": "Hf", "guest": "Y", "share": 0.1, "nitrogen": 0}, "what": "one periodic stack of amorphous Hf₀.₉Y₀.₁O₁.₉₅ and Ge(001), with two interfaces", "formula": "Hf37Y4Ge88O96", "method": "A stack is periodic, with two abrupt interfaces on Ge(001), and has no native oxide, interlayer, hydrogen or fixed charge. The insulator has just enough extra anions to take the electrons of the faces' cut bonds. The insulator was melted and quenched between the faces by the learned potential PET-MAD, with every mass set to 25 u, under restraints that keep the channel whole, its back bonds free of anions, the anions apart and the film unpolarised. Then r²SCAN relaxed it for up to about eight steps at one k-point, with the channel's inner planes held, and lined up the two sides by the potentials at their atoms. The insulator's edges are medians over 6 cells of the glass alone, which PET-MAD quenched and r²SCAN relaxed. They are from PBE0 with 1/ε∞ of exact exchange, in one snapshot of PET-MAD's zero-point and 300 K vibrations. The channel's edges are HSE06's at r²SCAN's lattice, with the valence edge raised as spin–orbit coupling raises r²SCAN's. The code is our DFT code, but for the channel's lattice and spin–orbit shift and the glass's ε∞, which are VASP's.", "check_against_measurements": {"summary": "This method failed its check, against internal photoemission from one group on 12 channels and photoemission from seven groups on silicon. Between channels, a change in the insulator's conduction edge over the channel's valence edge was 0.68 eV off (root mean square), where 0.5 was allowed and predicting no change gives 0.70. A change of insulator was 0.69 eV off for electrons, against 0.64, and 0.87 for holes, against 0.92. Without silica, both were about twice as far off as predicting no change. Against internal photoemission, the conduction edges of insulators other than silica lay 0.5 eV too low on silicon, on average, and 0.5 eV too high on germanium. Barriers for holes were 0.7 eV too high on average, and Al₂O₃'s and HfO₂'s on silicon 0.9 to 2.3 eV too high. Nine of the alloy channels weren't compared, SiGe among them. The channel's gap, which the barrier for electrons subtracts, is unchecked, as are the density, the permittivity and the bonds.", "properties": {}}, "caveats": ["The potential feels no long-range field, and it sets where the ions near the interface end up, and so the interface's dipole. Melting eight pairs again in r²SCAN moved their mean barriers by up to 0.7 eV, and the standard errors leave that out.", "A stack has a gap if r²SCAN gives it over 0.3 eV at its one k-point. The others are averaged in, and the mean is unsound if they are the majority.", "By our own rule, a cell is partly crystallised if its cations' strongest Bragg peak is over half a perfect crystal's. Glassy ones have 0.15 to 0.4 of it, and some lie between.", "The hybrid's gaps of these glasses can miss those of real films by about 2 eV either way. Silica's is 9.9 eV against a measured 8.9 (Afanas'ev and Stesmans, 2000)."], "against_photoemission": "This very pair wasn't compared. In the check's HfO₂ on Ge, the insulator's conduction edge over the channel's valence edge is 0.52 eV above one group's measured value, and the barrier for holes is within 0.1 eV of what follows from that group's gap of the insulator. This design may miss by another amount.", "this_stack": {"electron_barrier_ev": 2.689, "hole_barrier_ev": 2.854, "r2scan_gap_at_one_k_point_ev": 0.483}, "mean_of_all_stacks": {"electron_barrier_ev": 2.631, "hole_barrier_ev": 2.916, "percent_with_a_gap": 80.0}, "partly_crystallised": false, "strongest_bragg_peak_of_the_cations": 0.277, "mean_atom_of_the_channel_faces": {"bonds_to_insulator_anions": 2.062, "bonds_to_insulator_cations": 0.0, "bonds_along_the_face": 0.125, "share_with_under_four_bonds": 0.0}, "largest_force_left_ev_angstrom": 0.186, "quench_ps": 13.8, "structure_from_learned_potential": {"lattice_angstrom": [[11.361, 0.0, 0.0], [0.0, 11.361, 0.0], [0.0, 0.0, 31.399]], "sites_fractional": [["Ge", 0.0509, 0.0282, 0.453], ["Ge", 0.1928, 0.2306, 0.4665], ["Ge", 0.9557, 0.4772, 0.4513], ["Ge", 0.26, 0.7694, 0.4462], ["Ge", 0.4553, 0.9848, 0.4588], ["Ge", 0.7583, 0.2572, 0.447], ["Ge", 0.5324, 0.4923, 0.4561], ["Ge", 0.7302, 0.7165, 0.4545], ["Ge", 0.1177, 0.3728, 0.4105], ["Ge", 0.3565, 0.1331, 0.41], ["Ge", 0.1332, 0.8873, 0.4006], ["Ge", 0.381, 0.6139, 0.4126], ["Ge", 0.6284, 0.3719, 0.4015], ["Ge", 0.8837, 0.1149, 0.4101], ["Ge", 0.6155, 0.8746, 0.4152], ["Ge", 0.865, 0.6225, 0.4036], ["Ge", 0.9982, 0.247, 0.363], ["Ge", 0.2581, 0.0077, 0.3584], ["Ge", 0.9996, 0.7513, 0.3626], ["Ge", 0.2496, 0.4977, 0.3654], ["Ge", 0.4942, 0.2445, 0.363], ["Ge", 0.747, 0.994, 0.3662], ["Ge", 0.4994, 0.747, 0.3654], ["Ge", 0.7483, 0.4992, 0.3585], ["Ge", 0.125, 0.125, 0.3166], ["Ge", 0.375, 0.375, 0.3166], ["Ge", 0.125, 0.625, 0.3166], ["Ge", 0.375, 0.875, 0.3166], ["Ge", 0.625, 0.125, 0.3166], ["Ge", 0.875, 0.375, 0.3166], ["Ge", 0.625, 0.625, 0.3166], ["Ge", 0.875, 0.875, 0.3166], ["Ge", 0.0, 0.0, 0.2714], ["Ge", 0.25, 0.25, 0.2714], ["Ge", 0.0, 0.5, 0.2714], ["Ge", 0.25, 0.75, 0.2714], ["Ge", 0.5, 0.0, 0.2714], ["Ge", 0.75, 0.25, 0.2714], ["Ge", 0.5, 0.5, 0.2714], ["Ge", 0.75, 0.75, 0.2714], ["Ge", 0.125, 0.375, 0.2261], ["Ge", 0.375, 0.125, 0.2261], ["Ge", 0.125, 0.875, 0.2261], ["Ge", 0.375, 0.625, 0.2261], ["Ge", 0.625, 0.375, 0.2261], ["Ge", 0.875, 0.125, 0.2261], ["Ge", 0.625, 0.875, 0.2261], ["Ge", 0.875, 0.625, 0.2261], ["Ge", 0.0, 0.25, 0.1809], ["Ge", 0.25, 0.0, 0.1809], ["Ge", 0.0, 0.75, 0.1809], ["Ge", 0.25, 0.5, 0.1809], ["Ge", 0.5, 0.25, 0.1809], ["Ge", 0.75, 0.0, 0.1809], ["Ge", 0.5, 0.75, 0.1809], ["Ge", 0.75, 0.5, 0.1809], ["Ge", 0.125, 0.125, 0.1357], ["Ge", 0.375, 0.375, 0.1357], ["Ge", 0.125, 0.625, 0.1357], ["Ge", 0.375, 0.875, 0.1357], ["Ge", 0.625, 0.125, 0.1357], ["Ge", 0.875, 0.375, 0.1357], ["Ge", 0.625, 0.625, 0.1357], ["Ge", 0.875, 0.875, 0.1357], ["Ge", 0.0026, 0.9972, 0.0891], ["Ge", 0.2514, 0.2468, 0.0915], ["Ge", 0.0044, 0.4969, 0.0904], ["Ge", 0.2493, 0.75, 0.0887], ["Ge", 0.5027, 0.996, 0.0888], ["Ge", 0.7522, 0.2498, 0.0878], ["Ge", 0.5112, 0.4979, 0.0875], ["Ge", 0.7482, 0.7512, 0.0908], ["Ge", 0.1276, 0.3675, 0.0463], ["Ge", 0.3777, 0.1258, 0.0462], ["Ge", 0.1337, 0.8803, 0.0404], ["Ge", 0.3761, 0.6215, 0.0454], ["Ge", 0.6428, 0.38, 0.0372], ["Ge", 0.8591, 0.1035, 0.0441], ["Ge", 0.6166, 0.8607, 0.0427], ["Ge", 0.8741, 0.6221, 0.0493], ["Ge", 0.0141, 0.2167, 0.0078], ["Ge", 0.2643, 0.0117, 0.9927], ["Ge", 0.983, 0.7586, 0.0038], ["Ge", 0.2832, 0.4625, 0.0041], ["Ge", 0.4917, 0.2588, 0.0004], ["Ge", 0.7371, 0.9654, 0.9871], ["Ge", 0.4657, 0.7636, 0.9933], ["Ge", 0.7741, 0.5224, 0.9908], ["O", 0.5956, 0.5389, 0.7677], ["O", 0.0411, 0.1336, 0.5749], ["O", 0.5053, 0.9064, 0.8747], ["O", 0.4575, 0.6908, 0.9419], ["Hf", 0.7335, 0.3671, 0.6129], ["Hf", 0.1095, 0.1786, 0.9185], ["Hf", 0.4689, 0.8954, 0.8122], ["Hf", 0.0427, 0.4279, 0.5501], ["O", 0.6504, 0.0277, 0.6667], ["O", 0.9968, 0.5969, 0.6336], ["O", 0.6042, 0.0197, 0.584], ["Hf", 0.5728, 0.2797, 0.8835], ["O", 0.8363, 0.1229, 0.8024], ["O", 0.6294, 0.607, 0.4743], ["O", 0.6872, 0.1275, 0.8807], ["O", 0.9283, 0.5061, 0.719], ["Hf", 0.647, 0.7146, 0.7667], ["Hf", 0.9618, 0.5789, 0.9091], ["O", 0.6349, 0.2649, 0.5721], ["O", 0.9055, 0.4968, 0.9611], ["O", 0.1391, 0.1371, 0.9842], ["O", 0.2068, 0.7518, 0.7673], ["O", 0.1952, 0.1125, 0.8651], ["O", 0.1373, 0.5699, 0.5618], ["O", 0.8547, 0.9369, 0.8667], ["Hf", 0.9909, 0.2435, 0.6231], ["O", 0.966, 0.2528, 0.9543], ["O", 0.6384, 0.9174, 0.9435], ["O", 0.827, 0.2559, 0.6531], ["O", 0.7695, 0.6958, 0.7176], ["Hf", 0.5423, 0.2097, 0.7664], ["O", 0.3201, 0.2198, 0.4995], ["O", 0.3682, 0.8139, 0.6905], ["O", 0.3498, 0.4882, 0.7895], ["O", 0.5143, 0.722, 0.8144], ["O", 0.5422, 0.8544, 0.748], ["O", 0.8758, 0.367, 0.7875], ["O", 0.5359, 0.8301, 0.6341], ["O", 0.1237, 0.5875, 0.8834], ["O", 0.5079, 0.5697, 0.6722], ["O", 0.9002, 0.3549, 0.5809], ["O", 0.3879, 0.2346, 0.7982], ["Hf", 0.2057, 0.9375, 0.8826], ["O", 0.2939, 0.0408, 0.9358], ["O", 0.4417, 0.1533, 0.8815], ["O", 0.4209, 0.0412, 0.6426], ["O", 0.5407, 0.1689, 0.9567], ["Hf", 0.9233, 0.6615, 0.7495], ["O", 0.7903, 0.6386, 0.8002], ["O", 0.0652, 0.9889, 0.9204], ["O", 0.9586, 0.8415, 0.7721], ["O", 0.7738, 0.7677, 0.6297], ["O", 0.6581, 0.1956, 0.4826], ["Hf", 0.0895, 0.5126, 0.6857], ["O", 0.5686, 0.0502, 0.8038], ["O", 0.7501, 0.5354, 0.6012], ["O", 0.8783, 0.9827, 0.6063], ["Hf", 0.3017, 0.2575, 0.8557], ["O", 0.8563, 0.3649, 0.4697], ["O", 0.0493, 0.6868, 0.7076], ["O", 0.5793, 0.3177, 0.6505], ["O", 0.4133, 0.9105, 0.9793], ["O", 0.3458, 0.6198, 0.8569], ["Hf", 0.762, 0.4655, 0.8245], ["O", 0.2216, 0.5453, 0.9635], ["O", 0.132, 0.3387, 0.5969], ["O", 0.9641, 0.212, 0.737], ["Hf", 0.7295, 0.0234, 0.8307], ["Hf", 0.1033, 0.1166, 0.717], ["Hf", 0.4796, 0.5362, 0.8273], ["O", 0.7459, 0.4613, 0.6773], ["Hf", 0.7208, 0.9295, 0.62], ["O", 0.4837, 0.0938, 0.7266], ["O", 0.8322, 0.0437, 0.9459], ["O", 0.4209, 0.1867, 0.5772], ["Hf", 0.5779, 0.4331, 0.7028], ["O", 0.3261, 0.7472, 0.594], ["O", 0.2282, 0.0014, 0.5769], ["Hf", 0.1944, 0.7876, 0.7013], ["O", 0.0583, 0.093, 0.6558], ["O", 0.6829, 0.2983, 0.735], ["O", 0.8774, 0.4738, 0.8695], ["O", 0.2335, 0.6272, 0.6607], ["O", 0.2494, 0.8044, 0.9176], ["O", 0.9818, 0.5473, 0.5009], ["O", 0.4517, 0.3393, 0.7308], ["O", 0.6346, 0.3272, 0.8254], ["O", 0.9634, 0.2064, 0.8734], ["Hf", 0.5021, 0.9526, 0.6919], ["Hf", 0.002, 0.7544, 0.51], ["O", 0.7258, 0.8478, 0.8081], ["O", 0.4352, 0.389, 0.8684], ["Hf", 0.4224, 0.7017, 0.6462], ["Hf", 0.0558, 0.9732, 0.6028], ["Hf", 0.8264, 0.2028, 0.915], ["O", 0.7094, 0.328, 0.9198], ["O", 0.1667, 0.9493, 0.7249], ["Hf", 0.8911, 0.7853, 0.8297], ["O", 0.1508, 0.7162, 0.4803], ["Hf", 0.1249, 0.9035, 0.7879], ["Hf", 0.1512, 0.6937, 0.6044], ["O", 0.083, 0.0785, 0.7845], ["O", 0.3576, 0.8662, 0.4749], ["Y", 0.2256, 0.1937, 0.5628], ["O", 0.2938, 0.9204, 0.8224], ["O", 0.0072, 0.9228, 0.4911], ["O", 0.2284, 0.2263, 0.7158], ["O", 0.0441, 0.8047, 0.5684], ["Hf", 0.546, 0.1571, 0.6224], ["O", 0.0259, 0.353, 0.6735], ["O", 0.6955, 0.6227, 0.9599], ["O", 0.207, 0.3117, 0.9064], ["O", 0.1653, 0.3115, 0.8103], ["Hf", 0.9255, 0.8891, 0.9223], ["Hf", 0.5212, 0.2279, 0.5221], ["Y", 0.1878, 0.5886, 0.809], ["O", 0.07, 0.8567, 0.849], ["Hf", 0.8229, 0.6172, 0.6494], ["Hf", 0.2758, 0.6385, 0.9141], ["O", 0.6336, 0.5561, 0.8625], ["Hf", 0.4845, 0.0165, 0.9258], ["O", 0.8292, 0.7505, 0.4953], ["O", 0.4814, 0.0426, 0.5097], ["O", 0.8576, 0.7223, 0.8909], ["Hf", 0.8535, 0.3384, 0.7151], ["Y", 0.4076, 0.9434, 0.5799], ["O", 0.0155, 0.7347, 0.9485], ["O", 0.113, 0.3095, 0.5102], ["Hf", 0.2827, 0.3437, 0.7584], ["O", 0.1272, 0.845, 0.6445], ["O", 0.0027, 0.6419, 0.8072], ["O", 0.1721, 0.4798, 0.7401], ["O", 0.5028, 0.3933, 0.4976], ["O", 0.8573, 0.8537, 0.9829], ["Hf", 0.9825, 0.2231, 0.8049], ["O", 0.3884, 0.3648, 0.9793], ["Y", 0.6283, 0.7101, 0.9068]]}, "structure_after_r2scan": {"lattice_angstrom": [[11.361, 0.0, 0.0], [0.0, 11.361, 0.0], [0.0, 0.0, 31.399]], "sites_fractional": [["Ge", 0.0282, 0.0184, 0.4521], ["Ge", 0.14, 0.2184, 0.4693], ["Ge", 0.9602, 0.4735, 0.4457], ["Ge", 0.2608, 0.7747, 0.45], ["Ge", 0.4535, 0.9908, 0.46], ["Ge", 0.7623, 0.2591, 0.4465], ["Ge", 0.5279, 0.4885, 0.4568], ["Ge", 0.7325, 0.7059, 0.4592], ["Ge", 0.1221, 0.361, 0.4074], ["Ge", 0.3646, 0.135, 0.4085], ["Ge", 0.1342, 0.8883, 0.4027], ["Ge", 0.3767, 0.6151, 0.4153], ["Ge", 0.6282, 0.3723, 0.4026], ["Ge", 0.8744, 0.1121, 0.4081], ["Ge", 0.6166, 0.8706, 0.4161], ["Ge", 0.8656, 0.6259, 0.4025], ["Ge", 0.9941, 0.2427, 0.3618], ["Ge", 0.258, 0.0087, 0.3592], ["Ge", 0.0021, 0.7542, 0.3625], ["Ge", 0.2505, 0.4978, 0.3652], ["Ge", 0.4966, 0.2471, 0.3618], ["Ge", 0.7423, 0.9918, 0.3649], ["Ge", 0.4976, 0.7448, 0.3665], ["Ge", 0.7475, 0.4994, 0.3587], ["Ge", 0.125, 0.125, 0.3166], ["Ge", 0.375, 0.375, 0.3166], ["Ge", 0.125, 0.625, 0.3166], ["Ge", 0.375, 0.875, 0.3166], ["Ge", 0.625, 0.125, 0.3166], ["Ge", 0.875, 0.375, 0.3166], ["Ge", 0.625, 0.625, 0.3166], ["Ge", 0.875, 0.875, 0.3166], ["Ge", 0.0, 0.0, 0.2714], ["Ge", 0.25, 0.25, 0.2714], ["Ge", 0.0, 0.5, 0.2714], ["Ge", 0.25, 0.75, 0.2714], ["Ge", 0.5, 0.0, 0.2714], ["Ge", 0.75, 0.25, 0.2714], ["Ge", 0.5, 0.5, 0.2714], ["Ge", 0.75, 0.75, 0.2714], ["Ge", 0.125, 0.375, 0.2261], ["Ge", 0.375, 0.125, 0.2261], ["Ge", 0.125, 0.875, 0.2261], ["Ge", 0.375, 0.625, 0.2261], ["Ge", 0.625, 0.375, 0.2261], ["Ge", 0.875, 0.125, 0.2261], ["Ge", 0.625, 0.875, 0.2261], ["Ge", 0.875, 0.625, 0.2261], ["Ge", 0.0, 0.25, 0.1809], ["Ge", 0.25, 0.0, 0.1809], ["Ge", 0.0, 0.75, 0.1809], ["Ge", 0.25, 0.5, 0.1809], ["Ge", 0.5, 0.25, 0.1809], ["Ge", 0.75, 0.0, 0.1809], ["Ge", 0.5, 0.75, 0.1809], ["Ge", 0.75, 0.5, 0.1809], ["Ge", 0.125, 0.125, 0.1357], ["Ge", 0.375, 0.375, 0.1357], ["Ge", 0.125, 0.625, 0.1357], ["Ge", 0.375, 0.875, 0.1357], ["Ge", 0.625, 0.125, 0.1357], ["Ge", 0.875, 0.375, 0.1357], ["Ge", 0.625, 0.625, 0.1357], ["Ge", 0.875, 0.875, 0.1357], ["Ge", 0.999, 0.9997, 0.0896], ["Ge", 0.2464, 0.2519, 0.0923], ["Ge", 0.0015, 0.5013, 0.0912], ["Ge", 0.2462, 0.7528, 0.0892], ["Ge", 0.4989, 0.9988, 0.09], ["Ge", 0.7503, 0.2527, 0.089], ["Ge", 0.5095, 0.5018, 0.0883], ["Ge", 0.7458, 0.7544, 0.0912], ["Ge", 0.1243, 0.3753, 0.0464], ["Ge", 0.3731, 0.1307, 0.0483], ["Ge", 0.1305, 0.8857, 0.0402], ["Ge", 0.3746, 0.6259, 0.0465], ["Ge", 0.6413, 0.3848, 0.0386], ["Ge", 0.8556, 0.1079, 0.0453], ["Ge", 0.6131, 0.8661, 0.0435], ["Ge", 0.8735, 0.6282, 0.0494], ["Ge", 0.0087, 0.2235, 0.0117], ["Ge", 0.257, 0.0236, 0.995], ["Ge", 0.9769, 0.7691, 0.0046], ["Ge", 0.2814, 0.4695, 0.0052], ["Ge", 0.4877, 0.2647, 0.0048], ["Ge", 0.7313, 0.9736, 0.9897], ["Ge", 0.4599, 0.7739, 0.9959], ["Ge", 0.7694, 0.5298, 0.9925], ["O", 0.5777, 0.5592, 0.7692], ["O", 0.0306, 0.1571, 0.5783], ["O", 0.4959, 0.9274, 0.876], ["O", 0.4492, 0.7054, 0.9439], ["Hf", 0.722, 0.3866, 0.6187], ["Hf", 0.0926, 0.1963, 0.921], ["Hf", 0.4542, 0.9143, 0.8144], ["Hf", 0.0176, 0.443, 0.5483], ["O", 0.6351, 0.044, 0.6672], ["O", 0.9794, 0.6223, 0.6404], ["O", 0.587, 0.042, 0.5844], ["Hf", 0.5599, 0.301, 0.8873], ["O", 0.8204, 0.1436, 0.8058], ["O", 0.6291, 0.5971, 0.477], ["O", 0.6742, 0.1466, 0.8839], ["O", 0.916, 0.5204, 0.7208], ["Hf", 0.6319, 0.7357, 0.7681], ["Hf", 0.9525, 0.5946, 0.9095], ["O", 0.6349, 0.2778, 0.5777], ["O", 0.899, 0.5099, 0.9611], ["O", 0.1342, 0.1489, 0.9861], ["O", 0.195, 0.7748, 0.7711], ["O", 0.186, 0.1304, 0.8699], ["O", 0.0706, 0.6118, 0.5611], ["O", 0.8366, 0.9536, 0.8694], ["Hf", 0.9871, 0.2719, 0.6258], ["O", 0.9507, 0.2615, 0.9595], ["O", 0.6312, 0.9234, 0.946], ["O", 0.8253, 0.2857, 0.6585], ["O", 0.7577, 0.7125, 0.7205], ["Hf", 0.5221, 0.2267, 0.7688], ["O", 0.2692, 0.1812, 0.496], ["O", 0.352, 0.8339, 0.6923], ["O", 0.3327, 0.5013, 0.7951], ["O", 0.5017, 0.7415, 0.8159], ["O", 0.5278, 0.8744, 0.7491], ["O", 0.8577, 0.3876, 0.7904], ["O", 0.5117, 0.8491, 0.6332], ["O", 0.1161, 0.6019, 0.8854], ["O", 0.485, 0.5878, 0.6741], ["O", 0.8855, 0.3757, 0.5835], ["O", 0.3712, 0.2524, 0.8023], ["Hf", 0.1952, 0.9539, 0.8862], ["O", 0.2902, 0.049, 0.9386], ["O", 0.4304, 0.1758, 0.8871], ["O", 0.404, 0.0616, 0.6443], ["O", 0.5394, 0.1725, 0.9621], ["Hf", 0.9101, 0.6734, 0.7535], ["O", 0.7728, 0.6578, 0.8029], ["O", 0.0548, 0.0066, 0.9238], ["O", 0.9442, 0.8574, 0.776], ["O", 0.7517, 0.788, 0.6345], ["O", 0.6806, 0.2013, 0.4886], ["Hf", 0.0795, 0.5333, 0.6895], ["O", 0.5527, 0.0701, 0.8062], ["O", 0.7346, 0.5541, 0.6066], ["O", 0.8625, 0.002, 0.6089], ["Hf", 0.2897, 0.2772, 0.8607], ["O", 0.8603, 0.3682, 0.4677], ["O", 0.0378, 0.7062, 0.714], ["O", 0.5645, 0.3355, 0.6538], ["O", 0.4079, 0.921, 0.9827], ["O", 0.3346, 0.6456, 0.8588], ["Hf", 0.7449, 0.4851, 0.8274], ["O", 0.2224, 0.5558, 0.965], ["O", 0.121, 0.3687, 0.5928], ["O", 0.951, 0.2384, 0.7403], ["Hf", 0.7134, 0.0428, 0.8335], ["Hf", 0.0849, 0.1366, 0.7198], ["Hf", 0.4646, 0.5579, 0.8297], ["O", 0.7252, 0.4824, 0.6832], ["Hf", 0.705, 0.9489, 0.6199], ["O", 0.4691, 0.111, 0.728], ["O", 0.8204, 0.0555, 0.9482], ["O", 0.413, 0.2055, 0.5756], ["Hf", 0.5557, 0.4542, 0.7059], ["O", 0.2997, 0.7628, 0.5959], ["O", 0.2156, 0.0229, 0.5819], ["Hf", 0.179, 0.8092, 0.7051], ["O", 0.0408, 0.1165, 0.6587], ["O", 0.6626, 0.3169, 0.7394], ["O", 0.8618, 0.49, 0.8715], ["O", 0.2161, 0.6485, 0.664], ["O", 0.2349, 0.82, 0.9217], ["O", 0.9879, 0.5489, 0.4935], ["O", 0.4315, 0.3589, 0.7343], ["O", 0.6205, 0.3467, 0.8293], ["O", 0.948, 0.2248, 0.8769], ["Hf", 0.486, 0.9707, 0.6927], ["Hf", 0.0034, 0.7459, 0.5148], ["O", 0.7094, 0.868, 0.8096], ["O", 0.4217, 0.4104, 0.8725], ["Hf", 0.3995, 0.7198, 0.6472], ["Hf", 0.0415, 0.9963, 0.6053], ["Hf", 0.8118, 0.2183, 0.9191], ["O", 0.6957, 0.3444, 0.9253], ["O", 0.1453, 0.9689, 0.7284], ["Hf", 0.8724, 0.8038, 0.832], ["O", 0.1595, 0.7269, 0.4876], ["Hf", 0.1083, 0.9238, 0.7918], ["Hf", 0.1231, 0.7191, 0.6085], ["O", 0.0633, 0.0976, 0.7882], ["O", 0.3586, 0.8747, 0.4778], ["Y", 0.2154, 0.2109, 0.5618], ["O", 0.28, 0.9396, 0.826], ["O", 0.9892, 0.9133, 0.49], ["O", 0.2171, 0.236, 0.7216], ["O", 0.0344, 0.8348, 0.5705], ["Hf", 0.5278, 0.1764, 0.6243], ["O", 0.0438, 0.3707, 0.6742], ["O", 0.6847, 0.6313, 0.9644], ["O", 0.1914, 0.3297, 0.9105], ["O", 0.1479, 0.3268, 0.8146], ["Hf", 0.9166, 0.9048, 0.9235], ["Hf", 0.5418, 0.2283, 0.5254], ["Y", 0.1747, 0.611, 0.8122], ["O", 0.0542, 0.8754, 0.8533], ["Hf", 0.8045, 0.6391, 0.6547], ["Hf", 0.2671, 0.6558, 0.9165], ["O", 0.618, 0.5727, 0.8658], ["Hf", 0.478, 0.0288, 0.9293], ["O", 0.8264, 0.7345, 0.5015], ["O", 0.4816, 0.0566, 0.5092], ["O", 0.8444, 0.7372, 0.8934], ["Hf", 0.8301, 0.3585, 0.7214], ["Y", 0.3921, 0.959, 0.5812], ["O", 0.0073, 0.7471, 0.9492], ["O", 0.0885, 0.3186, 0.5104], ["Hf", 0.2631, 0.3599, 0.7628], ["O", 0.1049, 0.8647, 0.6488], ["O", 0.9861, 0.6575, 0.8117], ["O", 0.1568, 0.5002, 0.745], ["O", 0.4975, 0.3815, 0.4972], ["O", 0.8531, 0.8646, 0.9849], ["Hf", 0.968, 0.2429, 0.8081], ["O", 0.3864, 0.3699, 0.9818], ["Y", 0.6232, 0.7238, 0.9112]]}, "definitions": "The barrier for holes is the channel's valence edge less the insulator's, and that for electrons is the insulator's conduction edge less the channel's. By our own rule, the glass's valence edge passes over one filled level for every 20 anions, which in oxides usually puts it 0.2 to 0.7 eV under the highest, and with nitrogen can put it further. Its conduction edge passes over up to as many empty levels that are spread over fewer than ten atoms.", "run_times": ["r²SCAN and HSE06 on the channel's crystal in our DFT code (8 atoms): 44 s on 16 vCPUs (Intel Xeon).", "melt, quench and vibrations of the glass with PET-MAD, 6 runs (106 atoms): 2,317 to 2,906 s each on 4 vCPUs (AMD EPYC).", "r²SCAN relaxation of the glass in our DFT code, 6 runs (106 atoms): 122 to 735 s each on 16 vCPUs (AMD EPYC, Intel Xeon).", "levels of the glass in our DFT code, once with HSE06 and twice with dielectric-dependent PBE0, 6 runs (106 atoms): 489 to 1,132 s each on 16 vCPUs (AMD EPYC, Intel Xeon).", "melt and quench of the insulator on the channel with PET-MAD, 10 runs (225 atoms): 771 to 1,167 s each on 16 vCPUs (AMD EPYC, Intel Xeon).", "r²SCAN relaxation of the stack in our DFT code, 10 runs (225 atoms): 442 to 1,958 s each on 16 vCPUs (AMD EPYC, Intel Xeon)."]}